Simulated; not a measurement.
{"formula": "RbFeHfTe3", "space_group": "P-1", "property": "relaxed structure and formation energy", "method": {"name": "r²SCAN+rVV10", "program": "dft"}, "notes": ["A learned potential took the relaxation's first steps, and DFT finished it. No distortion of lower symmetry was looked for, except any that an order of spins or orbitals brings, so the crystal may be unstable against one.", "The values with spin–orbit coupling rest on a further run, with no atom moved and the spins started along c. All the others leave it out.", "The hull is built from a list of measured and predicted phases of these elements, in the same method. Most of those were relaxed by a learned potential and then loosely by DFT, which in a few left the potential's cell as it was.", "In our tests the cohesive energies of 22 transition metals missed by 0.4 eV per atom on average, and a compound carries its elements' errors in proportion.", "A label such as Rb1 counts that element's sites, in the structure's order.", "Our list of phases has no other structure of this formula, so none was compared.", "Its gap is called direct or indirect in the zone of the magnetic cell, which is twice as large as the crystal's primitive cell and folds its bands.", "r²SCAN's large moments can open a gap in a chalcogenide or pnictide of Fe, Co or Ni that is really a metal, as FeSe is, though a real gap may also be over twice as wide.", "r²SCAN+rVV10 can choose the wrong magnetic order, or give one to a crystal that really has none.", "r²SCAN puts the magnetic metals Cr, Fe and Co too low in energy beside many of their compounds, so this crystal's energy above the hull may be too high."], "caution": "Some of these results are doubtful; see the notes after them.", "values": {"formation_energy_eV_per_atom": -0.835, "energy_above_hull_meV_per_atom": 27, "cohesive_energy_eV_per_atom": 4.16, "band_gap_eV": 0.37, "gap_is_direct": false, "least_direct_gap_eV": 0.39, "density_g_per_cm3": 6.25, "volume_Å3_per_atom": 31.1, "magnetic_order": "antiferromagnetic", "kind_of_order_is_decided_in_this_method": true, "net_moment_μB_per_formula_unit": 0.0, "formation_energy_with_spin_orbit_eV_per_atom": -0.827, "band_gap_with_spin_orbit_eV": 0.36, "dimensions_of_bonding": 3, "is_polar": false, "nearest_neighbours_Å": {"Fe–Fe": 2.48, "Fe–Te": 2.63, "Hf–Te": 2.84, "Rb–Te": 3.56}, "neighbours": {"Rb1 and Rb2": "7 Te at 3.56 to 3.80 Å", "Fe1": "4 Te (2 at 2.63, 1 at 2.68 and 1 at 2.71 Å), 2 Fe at 2.90 and 3.38 Å and 2 Hf at 2.92 and 3.14 Å [FeTe₄ tetrahedron, angles 99 to 123°]", "Fe2": "2 Fe at 2.48 and 2.90 Å, 4 Te at 2.63 to 2.73 Å and 1 Hf at 3.09 Å [FeTe₄ tetrahedron, angles 98 to 125°]", "Hf1": "6 Te (2 at 2.85, 1 at 2.87 and 3 at 2.94 Å) and 1 Fe at 3.14 Å [HfTe₆ octahedron, angles 83 to 102°]", "Hf2": "6 Te at 2.84 to 3.01 Å and 2 Fe at 2.92 and 3.09 Å [HfTe₆ octahedron, angles 79 to 108°]", "Te1": "3 Fe (1 at 2.68, 1 at 2.71 and 1 at 2.73 Å), 1 Hf at 2.87 Å and 2 Rb at 3.65 and 3.77 Å", "Te2 and Te5": "3 Hf at 2.85 to 3.01 Å and 2 Rb at 3.56 to 3.57 Å", "Te3 and Te4": "1 Fe at 2.63 to 2.67 Å, 2 Hf at 2.85 to 2.94 Å and 3 Rb at 3.56 to 3.80 Å", "Te6": "3 Fe (2 at 2.63 and 1 at 2.71 Å), 1 Hf at 2.84 Å and 2 Rb at 3.57 and 3.60 Å"}, "shortest_distances_of_other_pairs_Å": {"Hf–Hf": 3.94}, "lowest_mixture_of_other_formulas": [{"formula": "Rb2HfTe3", "space_group": "P2_1/c", "share_of_atoms": 0.4, "formation_energy_eV_per_atom": -1.182, "structure_is_by_analogy": true}, {"formula": "HfTe2", "space_group": "P-3m1", "share_of_atoms": 0.3, "formation_energy_eV_per_atom": -0.981, "structure_is_from": "the Materials Project"}, {"formula": "RbFe2Te3", "space_group": "Cmcm", "share_of_atoms": 0.2, "formation_energy_eV_per_atom": -0.474, "structure_is_from": "the Materials Project"}, {"formula": "Fe", "share_of_atoms": 0.1}], "energy_above_that_mixture_meV_per_atom": 27}, "structure": {"cell": {"a": 8.17, "b": 10.397, "c": 10.471, "alpha": 67.34, "beta": 89.43, "gamma": 67.19}, "sites": [["Rb", "2i", 0.2388, 0.2599, 0.2602], ["Rb", "2i", 0.2599, 0.7309, 0.7512], ["Fe", "2i", 0.1959, 0.4, 0.6139], ["Fe", "2i", 0.361, 0.5727, 0.4114], ["Hf", "2i", 0.0486, 0.1879, 0.8392], ["Hf", "2i", 0.4777, 0.7946, 0.1764], ["Te", "2i", 0.0211, 0.7069, 0.4602], ["Te", "2i", 0.1089, 0.0269, 0.1463], ["Te", "2i", 0.1808, 0.3934, 0.8672], ["Te", "2i", 0.3131, 0.6074, 0.1459], ["Te", "2i", 0.3986, 0.9628, 0.8621], ["Te", "2i", 0.4968, 0.2624, 0.5351]], "relaxed_in": "r²SCAN+rVV10", "before_relaxation": {"source": "a calculated one from the Alexandria database", "space_group": "P2_1/m", "cell": {"a": 9.911, "b": 4.039, "c": 10.65, "beta": 116.07}, "sites": [["Rb", "2e", 0.2306, 0.25, 0.2478], ["Fe", "2e", 0.0717, 0.25, 0.5809], ["Hf", "2e", 0.6938, 0.25, 0.1736], ["Te", "2e", 0.1106, 0.25, 0.8464], ["Te", "2e", 0.5348, 0.25, 0.8616], ["Te", "2e", 0.7756, 0.25, 0.4647]]}}, "notes_on_the_results": {"notes": ["The crystal's relaxation began in space group P2_1/m with 12 atoms in the primitive cell, and didn't keep that symmetry.", "Through its 4 Te, each Fe shares edges with 2 Fe and 2 Hf, and corners with 2 Fe (Fe–Te–Fe 91 to 111°) and 1 Hf. Through its 6 Te, each Hf shares edges with 2 Fe and 4 Hf, and a corner with 1 Fe. That count leaves out Rb.", "The formation energy is relative to bcc Rb, ferromagnetic bcc Fe, hcp Hf and trigonal Te.", "Spin–orbit coupling changes the gap by at most a third, and on average narrows the direct gaps by under a third of the least one, so the bands are taken not to be inverted by it. Its band edges weren't searched for again with spin–orbit coupling, so its gap with that may be too wide."], "on_the_method": {"known_error": "On compounds with a large volume per atom in our tests, it missed measured formation enthalpies by 0.06 eV per atom and volumes by 1.7% on average. Its competing phases and elements may have used any of our builds. Put on one zero, their energies agreed within 0.13 meV per atom in nine of ten, but about one magnetic run in fifty ended in another state."}}, "run_times": {"relaxation_and_ground_state": ["The learned potential PET-OMat, first guess at the structure, which DFT may not use (12 atoms): 9 s on 4 vCPUs (AMD EPYC).", "r²SCAN+rVV10 single point (12 atoms, 32 k-points, spin-polarised): 15 s on 4 vCPUs (AMD EPYC).", "r²SCAN+rVV10 single point, 37 runs: from 4 s (12 atoms, 100 k-points, light settings) to 8.7 min (48 atoms, 96 k-points, spin-polarised) on 16 vCPUs, summing to 52 min.", "r²SCAN+rVV10 relaxation, 8 runs (spin-polarised): from 41 s (24 atoms, 30 k-points, 7 steps) to 5.5 min (48 atoms, 18 k-points, 7 steps) on 16 vCPUs, summing to 18 min.", "r²SCAN+rVV10 single point with band energies, 5 runs (48 atoms, spin-polarised): from 3.0 min (12 k-points, bands at 13 k-points) to 13 min (96 k-points, bands at 64 k-points) on 16 vCPUs, summing to 41 min.", "r²SCAN+rVV10+SOC single point with band energies (48 atoms, 12 k-points, bands at 13 k-points): 4.5 min on 16 vCPUs (AMD EPYC).", "Together these used 31 vCPU-hours."]}}